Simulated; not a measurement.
{"formula": "HfVPt6", "space_group": "P4/mmm", "property": "optical response and colour of a metal", "method": {"name": "r²SCAN", "program": "dft", "known_error": "In our tests on 21 metals, its reflectance near 633 nm missed the measured one by 4 percentage points in the median, but by 19 to 28 in copper, TiN and AuAl₂, and in an earlier test by 38 in VN."}, "notes": ["The spectrum is that of independent particles, without local fields or spin–orbit coupling. The free electrons' damping isn't calculated, but taken as 0.1 eV. The transitions between bands are smeared by 0.1 eV, and their lifetimes, which would smooth peaks and dips, are left out.", "A reflectance is a flat surface's at normal incidence, and the colour is that of its mirror reflection in daylight. They and ε are means over polarisations. The film is free-standing and has that mean ε, and the sunlight is AM1.5G. The sphere is far smaller than the wavelength, and a value for a range is a mean over photon energy.", "These are the figures of the magnetic order that is given, and can change much with that order. The plasma energy and colour can be far off if the moments are false.", "The lowest plasmon is taken as the first energy at which ε₁ rises through zero with an ε₂ under 2, or under 5 if that zero is sharp.", "The remaining notes are on the crystal's structure and ground state.", "r²SCAN can give a metal moments that are too large, or that the real one lacks, and can choose the wrong order."], "structure": {"cell": {"a": 3.959, "c": 7.91}, "sites": [["Hf", "1a", 0, 0, 0], ["V", "1b", 0, 0, 0.5], ["Pt", "1c", 0.5, 0.5, 0], ["Pt", "1d", 0.5, 0.5, 0.5], ["Pt", "4i", 0, 0.5, 0.2551]], "relaxed_in": "r²SCAN", "starting_structure": "a calculated one from the Alexandria database"}, "values": {"unscreened_plasma_energy_of_free_electrons_eV": 3.39, "least_unscreened_plasma_energy_over_polarisations_eV": 3.31, "polarisation_of_plasmon_and_onset": "none, as they are those of the mean ε", "lowest_plasmon_eV": null, "interband_onset_eV": null, "reflectance_percent": {"450 nm": 59, "550 nm": 59, "633 nm": 57, "650 nm": 56}, "permittivity_at_633_nm": {"ε1": 16, "ε2": 33}, "interband_ε2": {"0.5 eV": 34, "0.75 eV": 34, "1 eV": 30, "1.25 eV": 27, "1.5 eV": 29, "2 eV": 33, "3 eV": 27, "5 eV": 8.6}, "colour_CIELAB": {"L*": 81, "a*": -1, "b*": -1, "C*": 1}, "sunlight_absorbed_by_an_opaque_piece_percent": 42, "daylight_through_a_10_nm_film_percent": 12, "width_of_hyperbolic_range_eV": 0.0, "absorption_of_a_small_sphere_in_water_um2_per_um3": {"400 to 700 nm": 7.9, "700 to 1350 nm": 3.2}, "mean_interband_ε2_from_800_to_2500_nm": 31}, "ground_state": {"method": "r²SCAN", "program": "dft", "energy_above_hull_meV_per_atom": 16, "magnetic_order": "ferromagnetic"}, "notes_on_the_results": {"notes": ["The free electrons' plasma energy is 3.39 eV (3.4 across c and 3.3 along c). The mean ε₁ first rises through zero at 0.51 eV, but with an ε₂ of 43 that is too damped to count as a plasmon. The mean ε has no plasmon up to 24 eV.", "Up to 8 eV, the mean ε₂ of the transitions between bands has a local peak of 34 at 2.3 eV. It is already over 1 at 0.3 eV, the lowest energy that is looked at, so no onset is given.", "The absorption of a small sphere of it in water has no strong, clear peak between 0.5 and 5 eV, but rises to 59 μm² per μm³ by 5 eV. The sphere's plasmon needs ε₁ near −3.5 and a small ε₂.", "From 2.71 eV to 2.84 eV, ε₁ is negative for one polarisation and positive for another, and that is the widest of several such stretches. But to count as hyperbolic it has to be larger in size than ε₂ in both, and no such range is 0.05 eV wide. Within that stretch it comes nearest at 2.76 eV, where ε is −1.2 + 27i across c and 0.94 + 29i along c."]}, "run_times": {"this_property": ["r²SCAN single point with independent-particle optics (8 atoms, 784 k-points, 196-point k-mesh for the optics, 154 bands, k·p interpolation between the k-points, spin-polarised): 3.2 min on 4 vCPUs (AMD EPYC)."]}}